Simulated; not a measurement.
{"formula": "IrZn2", "space_group": "I4/mmm", "property": "Bader charges", "method": {"name": "r²SCAN, with Bader's analysis of the density", "program": "our DFT code", "known_error": "In our tests on over 100 crystals, our DFT code's and VASP's mean charges of an element differed by 0.01 e in the median, and by about 0.3 e at most, in perchlorates, where our DFT code's match a calculation with all the electrons."}, "notes": ["A Bader charge is not an oxidation state: in a salt it's usually smaller, and in an alloy it also counts how the atoms share the space.", "Our own script averages the atoms' charges, and gives any maximum of the density on a bond between two like atoms of a non-metal or metalloid to those atoms.", "Electrons between the atoms, as in an electride, count as an atom's unless the density has a maximum there.", "The values leave out spin–orbit coupling."], "caution": "The crystal's structure or ground state is in some doubt; see the notes after the results.", "values": {"mean_charges_e": {"Ir": -0.89, "Zn": 0.44}, "mean_basin_volumes_Å3": {"Ir": 18.8, "Zn": 11.0}}, "structure": {"cell": {"a": 3.075, "c": 8.621}, "sites": [["Ir", "2a", 0, 0, 0], ["Zn", "4e", 0, 0, 0.3348]], "relaxed_in": "r²SCAN", "starting_structure": "a calculated one from the Alexandria database"}, "ground_state": {"method": "r²SCAN", "program": "our DFT code", "energy_above_hull_meV_per_atom": 68, "magnetic_order": "none"}, "notes_on_the_results": {"notes": ["The remaining notes are on the crystal's structure and ground state.", "Another structure of this formula, one from OQMD in space group Cmcm, lies 62 meV per atom below the crystal."]}, "run_times": {"this_property": ["Our DFT code, r²SCAN single point with Bader charges (3 atoms, 5,400 k-points): 29 s on 4 vCPUs (Intel Xeon)."]}}